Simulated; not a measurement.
{"formula": "Sr7GeN6", "space_group": "Pbcn", "property": "point defect", "of": {"defect": "N on Ge's site"}, "method": {"name": "HSE06 supercell at one k-point, with the atoms held where r²SCAN left them after a search in PBEsol, and corrected for its size", "program": "VASP 6.6.1, with our DFT code for the band gap and the permittivities, and pydefect 0.10.1 for the correction"}, "notes": ["Charges from +1 to −3 were calculated, in a supercell of 112 atoms whose images lie 13.1 Å apart. There, at one mean-value k-point, away from Γ, VASP relaxed 21 defect structures with PBEsol, and then, with r²SCAN, the best at each charge that the defect held. A relaxation stops, often at its first step in the second functional, once it is predicted to gain under 4 meV more in the first or 8 meV in the second, and that gain is counted. One that runs out of steps may have up to 50 meV left. The size correction (after Kumagai and Oba) uses a static permittivity of 17 to 20 by axis.", "VASP then ran HSE06 on six of the defect's structures and on the perfect cell, with the atoms held. Those are the states that were stable in r²SCAN or might become so, and the hybrid hasn't tested any other charge. The valence-band top is the perfect cell's highest level, moved by r²SCAN's step from its k-point to the true top, and the gap of 2.2 eV is HSE06's by our DFT code.", "Only the nearest neighbours are listed, so longer bonds may be left out.", "The remaining notes are on the crystal's structure and ground state.", "The gap in r²SCAN is typically 20 to 30% too narrow, by our tests."], "caution": "Some of these results are doubtful; see the notes after them.", "values": {"host_band_gap_eV": 2.15, "stable_charges": null, "transition_levels": [{"charges": "+1/-1", "above_valence_band_eV": null, "below_conduction_band_eV": null}]}, "structure": {"cell": {"a": 11.555, "b": 6.565, "c": 13.832}, "sites": [["Sr", "4c", 0, 0.0624, 0.25], ["Sr", "8d", 0.0383, 0.2367, 0.5211], ["Sr", "8d", 0.205, 0.3914, 0.1228], ["Sr", "8d", 0.2253, 0.3555, 0.8741], ["Ge", "4c", 0, 0.5725, 0.25], ["N", "8d", 0.0448, 0.4043, 0.3559], ["N", "8d", 0.1264, 0.2572, 0.7091], ["N", "8d", 0.1661, 0.0945, 0.9975]], "relaxed_in": "r²SCAN", "starting_structure": "a measured one from the Crystallography Open Database"}, "ground_state": {"method": "r²SCAN", "program": "our DFT code", "energy_above_hull_meV_per_atom": 0, "magnetic_order": "none"}, "notes_on_the_results": {"notes": ["The study in r²SCAN has these doubts. A separate search, for the crystal's doping limits, found this defect lower, with a formation energy at the valence-band top of 2.28 eV at a charge of +2 and 3.12 eV at +1. So which charges are stable isn't settled, nor is any level or energy that this undercuts. The hybrid ran only on its structures, so a level beside a charge of +2, +1 and −1 isn't settled here either.", "As the Fermi level rises through the gap, the defect's charge seems to go from +1 to −1. (+1/−1) isn't settled, and came out 1.58 eV above the valence-band top and 0.57 eV below the conduction-band bottom. It takes more than one electron at once (negative U), and there the charge 0 lies 0.48 eV higher.", "Counting from the valence-band top, the study from r²SCAN's energies, in the same gap, has (+1/−1) at 1.52 eV. Not all of that study's levels are settled.", "At a charge of +1, it has 3 N at 1.37 Å, where Ge had 4 N at 1.92 Å (of which 1 N is now 3.16 Å away), and lies 0.8 Å off the site. At a charge of −1, it has 2 N at 1.34 Å, where Ge had 4 N at 1.92 Å (of which 2 N are now 3.09 to 3.49 Å away), and lies 1.2 Å off the site, and 2 N atoms have moved 0.7 to 0.8 Å away from the defect's site.", "At a charge of −1, HSE06 leaves a force of 1.1 eV/Å, net of any in the perfect cell, on an atom, so that state might gain up to some tenths of an eV by relaxing."], "on_the_method": {"known_error": "This sort of defect wasn't checked systematically, but donors' levels deeper than 0.1 eV were 0.3 eV from measured ones on average, and anion vacancies' 0.5 eV."}}, "run_times": {"this_property": ["Our DFT code, r²SCAN single point (56 atoms, 8 k-points): 30 s on 4 vCPUs (AMD EPYC).", "Our DFT code, HSE06 single point with band energies (56 atoms, 6 k-points, bands at 1 k-point): 3.9 min on 32 vCPUs (AMD EPYC).", "Our DFT code, r²SCAN single point with band energies (56 atoms, 45 k-points, bands at 4 k-points): 21 s on 16 vCPUs (AMD EPYC).", "Our DFT code, r²SCAN DFPT Γ-point phonons, permittivity and Born charges with their ground state (56 atoms, 16 k-points, further k-points of its own for the field's response): 6.5 min on 16 vCPUs (AMD EPYC).", "pydefect, finite-size charge corrections, 30 runs: 1 to 4 s each on 4 vCPUs (AMD EPYC), summing to 72 s.", "Its runs, timed or not, include those on the perfect crystal, and the semilocal search for the defect's structures."]}}